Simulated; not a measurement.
{"formula": "CaFeRuSi2", "space_group": "I-4m2", "property": "electric field gradients and quadrupole couplings", "method": {"name": "r²SCAN", "program": "dft", "known_error": "In our tests on 74 crystals, none a known magnet or with a U, 83 quadrupole couplings lay typically 10% from the measured ones, but small ones can be far off, and in four salts with nearly degenerate d orbitals Fe's Mössbauer splittings were mostly 1.6 to 3 times too large."}, "notes": ["The gradients are for atoms at rest. Vzz is the tensor's principal value of largest size. A coupling is the size of eQVzz/h, for the isotope's tabulated quadrupole moment Q (Stone, IAEA, INDC(NDS)-0833, 2021).", "The gradients are those of the magnetic state, whose order, uneven filling of the orbitals or slight distortion can give a site a gradient or an asymmetry that the structure's symmetry forbids. Where it makes a site's atoms differ, the largest is given. An NQR line leaves out the hyperfine field of that order, which would split it.", "The remaining notes are on the crystal's structure and ground state.", "r²SCAN puts the magnetic metals Cr, Fe and Co too low in energy beside many of their compounds, so one that has been made can seem unstable, most of all where that element is among its competing phases.", "r²SCAN can give a metal moments that are too large, or that the real one lacks, and can choose the wrong order."], "caution": "Some of these results are doubtful; see the notes after them.", "values": {"sites": {"Ca": {"Vzz_1e21_V_per_m2": -2.04, "asymmetry": 0.0, "Vzz_axis": "along c", "isotope": "43Ca", "quadrupole_coupling_size_MHz": 2.01, "highest_NQR_line_MHz": 0.431}, "Fe": {"Vzz_1e21_V_per_m2": -1.01, "asymmetry": 0.0}, "Ru": {"Vzz_1e21_V_per_m2": 0.52, "asymmetry": 0.0, "isotope": "101Ru", "quadrupole_coupling_size_MHz": 5.8, "highest_NQR_line_MHz": 1.74}, "Si": {"Vzz_1e21_V_per_m2": 1.55, "asymmetry": 0.62}}}, "structure": {"cell": {"a": 3.957, "c": 10.382}, "sites": [["Ca", "2a", 0, 0, 0], ["Fe", "2c", 0, 0.5, 0.25], ["Ru", "2d", 0, 0.5, 0.75], ["Si", "4e", 0, 0, 0.3777]], "relaxed_in": "r²SCAN", "starting_structure": "a calculated one from the Alexandria database"}, "ground_state": {"method": "r²SCAN", "program": "dft", "energy_above_hull_meV_per_atom": 26, "magnetic_order": "ferromagnetic"}, "notes_on_the_results": {"notes": ["At Fe, Ru and Si, a coarser mesh of k-points may change the gradient by up to a quarter, or by 0.04 × 10²¹ V/m² where it is small."]}, "run_times": {"this_property": ["r²SCAN single point with electric field gradients (5 atoms, 5,400 k-points, spin-polarised): 51 s on 16 vCPUs (AMD EPYC).", "r²SCAN single point with electric field gradients (5 atoms, 2,304 k-points, spin-polarised): 83 s on 4 vCPUs (AMD EPYC).", "Together these used 19 vCPU-minutes."]}}